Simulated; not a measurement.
{"fragment": "CHC", "formula": "C2H", "covered_by": "Al*, 16 in the cell, or 13.8 a nm²", "face": "Al₃Sc(111)", "about": "Part of a network of reactions for the thermal atomic layer deposition of Al3Sc on itself. The slab was cut from the crystal at rev-vdW-DF2's lattice (a = 4.094 Å), and is 7.3 Å thick, with its lowest 50% of atoms held and Al and Sc outermost. In rev-vdW-DF2 it had the lowest surface energy of 9 endings of 5 low-index faces that aren't polar, each in its smallest cell, at chemical potentials midway between those of the film's equilibria with its two neighbouring solids. In rev-vdW-DF2's tests of this slab with Cl, CO and an adatom, a finer k-mesh than the energies' moved an energy of adsorption by up to 0.03 eV (2.3%), a wider cell (where the site was the same) by 0.04 eV (2.8%), and more held layers by 0.11 eV (7.6%), where the percentages are of those energies' mean size.", "method": "Plane-wave PAW DFT in our DFT code. rev-vdW-DF2 made the structures and vibrations, from starts that learned potentials proposed, and r²SCAN+rVV10, optB88-vdW and RPBE are single points on those structures. optB88-vdW is close kin to rev-vdW-DF2, so their agreement shows little. RPBE has no dispersion, so it binds large fragments too weakly, to the slab and to each other. A star marks what is adsorbed. Energies are electronic, with no zero-point energy unless they say so. PET-MAD ran with D3 dispersion. The slab is Al48Sc16, with its lowest 32 atoms held, in a cell of 1.16 nm² by 25 Å, with a dipole correction. Its k-mesh is 2×2 shifted for structures and 3×3 shifted for energies, which are extrapolated from a Gaussian smearing of 0.2 eV. Each energy had a search for lower electronic states. rev-vdW-DF2's also tested for a magnet, and the other methods have spin only where it found one. In a bond or a structure the slab's atoms are marked (s) and the layer's (l), and z is from the slab's highest atom under the layer alone. Atoms count as bonded within 1.22 times the sum of their covalent radii plus 0.1 Å, and hollows of different stacking aren't told apart. Wavenumbers are with the slab held still, so by the reduced mass the stretch of a bond to one of its atoms is too low, by up to about half where that atom is much the lighter. The layer is held still too, so the stretch of a heavy atom's bond to one of its light atoms can be several times too low. The layer serves as the surface. Its atoms stay near their places in the lowest arrangement found in which all touch the slab, and none of the slab's moves by over about 1.8 Å. Each energy is taken against that layer alone. Whatever the equation names is added to the whole layer. Whether such a layer would form, or last at a process's temperature, isn't tested here.", "the_layer_alone_in_rev-vdW-DF2": {"copies_by_their_bonds": {"Al to 2 Al and 1 Sc": 12, "Al to 3 Al": 4}, "contacts_of_bonding_length_between_copies": {"Al–Al": 48}}, "known_errors": ["Against 9 binding energies of H, O and small molecules on Ru, Rh and Ir, derived from measurements, the mean absolute error was 0.33 eV (29% of the mean size) in rev-vdW-DF2, 0.49 (43%) in r²SCAN+rVV10, 0.33 (29%) in optB88-vdW and 0.29 (25%) in RPBE. In rev-vdW-DF2, all of them were too strong. RPBE's error is mostly that of NH₃ and two alkanes, which it binds too weakly or not at all. In rev-vdW-DF2, 7 differences between them of over 0.2 eV (0.61 on average) were 25% off, and 100% had the right sign. So rev-vdW-DF2 missed our pass mark (0.2 eV and 25%, with differences under 50% off and 85% right in sign). Trends between faces are barely tested. No measured case had a halogen, a precursor or a large ligand, or was on Mo or a compound.", "That check is of clean faces. Among spectators only two values were checked, water's binding among O on Ru and CO's barrier to burning among O on Rh (with 0.44 of a layer, against the measured 0.5), and the mean absolute error was 0.18 eV (20% of the mean size) in rev-vdW-DF2, 0.33 (37%) in r²SCAN+rVV10, 0.18 (21%) in optB88-vdW and 0.27 (30%) in RPBE. These are too few for a pass.", "A lower arrangement may exist. A fragment that is no step's reactant has seldom had such a start.", "Of 161 random states and tops on covered faces, a search twice as long from another seed found one lower by over 0.1 eV for 29 (18%), by 1.12 eV at most, and only a higher one for 25. It found one for 1 of the 2 that had none.", "In 14 random cases with no spin in the narrower cells, VASP's r²SCAN+rVV10 gave the saddles' heights over their two ends within 0.008 eV of this program's on average (1.0% of their mean size), and 0.04 eV at worst."], "search": "The learned potential PET-MAD relaxed 40 starts, and then 16 changes to the lowest. Another learned potential relaxed the lowest again, with more starts. DFT relaxed 2 of the proposed structures.", "reaction": "2 CH4(g) → CHC* + 3.5 H2(g)", "its_energy_eV": {"covered": {"rev-vdW-DF2": 2.89, "r²SCAN+rVV10": 3.1, "optB88-vdW": 2.76, "RPBE": 3.71, "range": "0.95 eV, 30% of their mean size (0.34 eV without RPBE)", "signs": "agree"}, "clean": {"rev-vdW-DF2": 2.96, "r²SCAN+rVV10": 3.14, "optB88-vdW": 2.86, "RPBE": 3.71}}, "rise_from_the_clean_face_eV": {"rev-vdW-DF2": -0.08, "r²SCAN+rVV10": -0.04, "optB88-vdW": -0.1, "RPBE": 0.0, "range": "0.10 eV, of values near zero (0.06 eV without RPBE)", "signs": "too near zero to tell"}, "in_rev-vdW-DF2": {"bonded": "C to 3 Al and 1 Sc; C to 3 Al", "bonded_on_the_clean_face": "C to 3 Al and 1 Sc; C to 2 Al and 1 Sc", "bonds_to_the_slab_Å": {"C1–Al(l)": [1.96, 2.02, 2.02], "C1–Sc(s)": [2.33], "C2–Al(l)": [2.09, 2.12, 2.12]}, "own_bonds_Å": {"C1–C2": 1.51, "C2–H3": 1.1}, "bader_charge_e": -3.17, "bader_charges_e": {"C1": -1.89, "C2": -1.31, "H3": 0.03}, "work_function_eV": {"the_layer_alone": 4.29, "with_it": 4.14}, "wavenumbers_cm-1": "290 343 397 512 537 727 942 1054 2943", "structure_Å": "C1 0.00 0.00 2.44; C2 0.01 1.18 3.38; H3 0.02 1.02 4.47; Sc(s) 0.00 0.01 0.11; Al(l) -1.79 0.91 2.30; Al(l) -0.03 -1.96 2.38; Al(l) 1.81 0.88 2.29; Al(l) 0.07 3.10 2.55"}, "run_times": ["a search for a fragment's layers with the learned potential PET-MAD (84 atoms): 1,716 s on 16 vCPUs (AMD EPYC).", "anneals by molecular dynamics, and relaxations with a learned potential, and not DFT (80 atoms): 52 s on one shared H100.", "relaxations with a learned potential, and not DFT, 2 runs (80 to 83 atoms): 1 to 11 s each on one shared H100.", "rev-vdW-DF2 relaxation of a slab in our DFT code, 6 runs (80 to 83 atoms): 39 to 120 s each on 16 vCPUs (AMD EPYC, Intel Xeon).", "rev-vdW-DF2 single point on a slab in our DFT code, with a search for lower electronic states, 3 runs (80 to 83 atoms): 14 to 372 s each on 16 vCPUs (AMD EPYC, Intel Xeon).", "a search for a fragment's poses with the learned potential PET-MAD (83 atoms): 222 s on 16 vCPUs (AMD EPYC).", "r²SCAN+rVV10 single point on a slab in our DFT code, with a search for lower electronic states, 2 runs (80 to 83 atoms): 70 to 101 s each on 16 vCPUs (AMD EPYC).", "optB88-vdW single point on a slab in our DFT code, with a search for lower electronic states, 2 runs (80 to 83 atoms): 33 to 38 s each on 16 vCPUs (AMD EPYC).", "RPBE single point on a slab in our DFT code, with a search for lower electronic states, 2 runs (80 to 83 atoms): 26 to 28 s each on 16 vCPUs (AMD EPYC).", "rev-vdW-DF2 force constants of an adsorbate by finite differences in our DFT code (83 atoms): 172 s on 16 vCPUs (AMD EPYC)."]}